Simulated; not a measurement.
{"title": "Diffusion of Mn through ScAl, by Al vacancies", "series": ["Guests in ScAl, on the Al site", "Mn in intermetallic compounds, on a host atom's site"], "method": "Plane-wave PAW DFT in our DFT code, in a neutral periodic cell of the ideal crystal, of fixed size, at 0 K, with no zero-point energy or spin–orbit coupling. The learned potential PET-OMat-S 1.0 proposed starting structures, and gives none of the values. r²SCAN relaxed them with quicker settings: a 2×2×2 k-mesh, a smearing of 0.2 eV, coarser grids, larger cores for a host's late metals, and plane waves that fade out around 390 eV. r²SCAN's energies are single points at those structures, on a 5×5×5 mesh (interpolated from a coarser one) with that cutoff at 510 eV and a search for lower electronic and magnetic states, and are extrapolated from a smearing of 0.1 eV to none. PBEsol, RPBE and optB86b-vdW gave single points on the coarse mesh, with spin only where r²SCAN has moments and with those structures stretched to each one's own lattice, and take r²SCAN's correction for the mesh.", "search": "The potential found 9 forms and tried 32 paths between them. r²SCAN then made 10 relaxations, screened the saddles that could matter by single points, and made 6 climbing-image elastic bands, from bent starts. No saddle's vibrations were calculated. The search allows one vacancy, within 6.1 Å of the guest, and at most one host atom on a wrong site, so it leaves out clusters of vacancies. This is diffusion through the perfect lattice, while in a real film grain boundaries are often much faster.", "definitions": "The migration barrier is the highest saddle of the lowest path found on which the guest can travel without end, over the defect's lowest form. The pair has to travel as a whole, so the vacancy must also get round the guest, or leave it and come back. A binding energy is positive where the two attract. The activation energies are the highest saddle over the lone guest on its site, with and without the cost of making the vacancy, and hold at low temperature while few guests are paired. But where a vacancy costs less than the binding energy, most guests on these sites are paired in equilibrium, so the one with equilibrium vacancies counts from the pair, and equals the migration barrier. Clusters aren't allowed for. A guest that prefers another sort of site has to pay that difference too. A removed host atom goes to a reservoir at either of two limits. Each is where the host meets that pure element (hexagonal close-packed Sc; face-centred cubic Al) or, if that comes first, where the other element's vacancies cost nothing. Each method has its own limits, which are named as in r²SCAN. These are outer bounds, which ignore antisites, the host's other compounds and any that the guest would form. A relaxation volume is by how much the defect would swell a free crystal, and directions are on the conventional cell's three axes.", "known_errors": "Against measurements, the main method's activation energies with equilibrium vacancies, taken at a pure element's chemical potential or midway between the two and not at these records' narrower limits, were 51% off on average (2.25 eV, and at worst 101% too high, for Mo in MoSi₂) for 10 cases in TiC, ZrC, NbC, NiAl, MoSi₂, TiSi₂, CoSi₂ and TiN, and 9 were too high. That misses our mark for the values. The other functionals erred alike. The cell's size and the search's limits explain a part. The rest, which wasn't tested, is probably that real samples are off stoichiometry, and diffuse by clusters of defects or along boundaries. So diffusion in a real film may be many decades faster. The barrier wasn't checked apart from the other terms. In tests, a final mesh 1.6 times as dense moved 9 barriers by 0.01 eV on average (0.4% of their size, and 0.03 eV at most), and 21 vacancies' formation energies by 0.03 eV on average (1.4% of their size, and 0.13 eV at most). Cells of twice the size moved 14 barriers by 0.09 eV on average (3.0% of their size, and 0.39 eV at most), and 12 vacancies' formation energies by 0.07 eV on average (2.3% of their size, and 0.29 eV at most). VASP in our DFT code's place moved 7 barriers by 0.01 eV on average (0.3% of their size, and 0.02 eV at most), and 4 vacancies' formation energies by 0.01 eV on average (0.3% of their size, and 0.02 eV at most). The search can miss a lower path or form. Of 53 routes that a test searched again, twice as hard and with other potentials, 4 ended with a saddle or a resting form over 0.1 eV lower, and 2 with one that much higher, by up to 23% of the barrier. Binding energies are less sure in proportion. The denser mesh moved 7 of them by 0.03 eV on average (9% of their size, and 0.06 eV at most), and the larger cells moved 10 by 0.04 eV (10%, and 0.14 eV at most).", "doubts": ["Some of these results are doubtful; see the notes after them."], "host": {"name": "ScAl", "structure": "CsCl type", "space_group": "Pm-3m (221)", "r²SCAN lattice constants, Å": [3.371, 3.371, 3.371], "r²SCAN bulk modulus, GPa": 81, "supercell": "108 sites, at least 14.3 Å from their images", "formation energy, eV per atom": {"r²SCAN": -0.49, "PBEsol": -0.47, "RPBE": -0.43, "optB86b-vdW": -0.48}, "r²SCAN mean Bader charges, e": {"Sc": 1.28, "Al": -1.28}, "r²SCAN chemical potentials, in eV from the pure elements'": {"Sc-rich": {"Sc": 0.0, "Al": -0.98}, "Al-rich": {"Sc": -0.98, "Al": 0.0}}}, "values": {"migration barrier, eV": {"r²SCAN": 2.76, "PBEsol": 2.74, "RPBE": 2.46, "optB86b-vdW": 2.62}, "vacancy's formation energy, eV": {"against pure Al": {"r²SCAN": 1.44, "PBEsol": 1.51, "RPBE": 1.24, "optB86b-vdW": 1.44}, "Sc-rich": {"r²SCAN": 0.45, "PBEsol": 0.58, "RPBE": 0.38, "optB86b-vdW": 0.49}, "Al-rich": {"r²SCAN": 1.44, "PBEsol": 1.51, "RPBE": 1.24, "optB86b-vdW": 1.44}}, "activation energy with equilibrium vacancies, eV": {"Sc-rich": {"r²SCAN": 3.23, "PBEsol": 3.34, "RPBE": 2.82, "optB86b-vdW": 3.15}, "Al-rich": {"r²SCAN": 4.22, "PBEsol": 4.28, "RPBE": 3.69, "optB86b-vdW": 4.1}}, "binding energy of the lowest pair, eV": {"r²SCAN": -0.03, "PBEsol": -0.02, "RPBE": 0.01, "optB86b-vdW": -0.04}, "activation energy at a fixed concentration of vacancies, eV": {"r²SCAN": 2.78, "PBEsol": 2.76, "RPBE": 2.44, "optB86b-vdW": 2.66}, "r²SCAN binding energy of a pair 5.84 Å apart, eV": -0.03, "the path's highest hop that moves the guest": {"in which": "the guest moves 2.55 Å", "its top over the lowest pair, eV": {"r²SCAN": 1.41, "PBEsol": 1.86, "RPBE": 1.41, "optB86b-vdW": 1.72}}, "directions": "That barrier is for travel in all three dimensions.", "agreement": "r²SCAN, PBEsol, RPBE and optB86b-vdW put the migration barrier from 2.46 to 2.76 eV, a spread of 11% of r²SCAN's value."}, "rates": {"about": "Each is log₁₀ of a rate in s⁻¹, as ν exp(−E/kT) with that functional's energy. ν is 6.5 THz, the frequency in a sine-shaped well of the limiting hop's r²SCAN height, length and mass. That leaves out the entropy and the number of equivalent hops, which can add two or more decades, and an error of 0.1 eV is 0.75 decades at 400 °C.", "one pair's passages over the highest saddle": {"100 °C": {"r²SCAN": -24.4, "PBEsol": -24.2, "RPBE": -20.4, "optB86b-vdW": -22.5}, "400 °C": {"r²SCAN": -7.8, "PBEsol": -7.7, "RPBE": -5.6, "optB86b-vdW": -6.8}, "800 °C": {"r²SCAN": -0.1, "PBEsol": -0.1, "RPBE": 1.3, "optB86b-vdW": 0.5}}}, "the lowest form, in r²SCAN": {"form": "The guest is on a site of Al, 0.03 Å from its centre. Empty site: Al (5.8 Å from the guest).", "guest's nearest atoms' distances, Å": {"Sc": [2.9, 2.9, 2.9, 2.93, 2.94, 2.94, 2.96, 3.03], "Al": [3.3, 3.31, 3.31, 3.34, 3.34, 3.35]}, "guest's Bader charge, e": -0.89, "guest's Bader volume, Å³": 22.9, "guest's moment, μB": 3.86, "relaxation volume, Å³": -0.9, "guest's moment in the other methods, μB": {"PBEsol": 0.0, "RPBE": 3.01, "optB86b-vdW": 0.0}, "atoms around the guest (x y z from it, Å)": "Sc -1.69 -1.67 1.66; Sc 1.67 1.70 1.66; Sc 1.67 -1.66 -1.70; Sc -1.70 1.70 1.66; Sc -1.70 -1.67 -1.71; Sc 1.68 1.70 -1.71; Sc -1.71 1.71 -1.71; Sc 1.75 -1.75 1.74; Al 0.01 -0.01 3.30; Al 0.01 -3.31 0.00; Al 3.31 -0.01 0.00; Al -3.34 0.01 -0.02; Al -0.01 3.34 -0.02; Al -0.01 0.01 -3.35"}, "the highest saddle, in r²SCAN": {"on a hop in which": "an atom of Al moves 3.39 Å", "that atom's nearest atoms' distances, Å": {"Sc": [2.65, 2.65, 2.67, 2.67]}, "guest's nearest atoms' distances, Å": {"Sc": [2.8, 2.8, 2.9, 2.9, 2.99, 2.99, 3.0, 3.0], "Al": [3.05, 3.07, 3.43, 3.44, 3.44]}, "guest's Bader charge, e": -1.1, "guest's Bader volume, Å³": 24.2, "guest's moment, μB": 3.66, "relaxation volume, Å³": 9.5, "guest's moment in the other methods, μB": {"PBEsol": 1.19, "RPBE": 2.87, "optB86b-vdW": 1.57}, "atoms around the guest (x y z from it, Å)": "Sc -1.79 1.52 -1.53; Sc 1.79 1.52 -1.53; Sc -1.63 1.50 1.87; Sc 1.64 1.51 1.87; Sc 1.94 -1.66 -1.55; Sc -1.93 -1.67 -1.55; Sc -1.60 -1.96 1.61; Sc 1.60 -1.96 1.61; Al 0.00 -0.14 -3.05; Al 0.00 3.07 0.09; Al -3.41 -0.12 0.29; Al 0.00 -0.33 3.42; Al 3.42 -0.11 0.29"}, "path": {"about": "Energies here are r²SCAN's with the quicker settings, over form A, which is the lowest with the final ones. These hops can be repeated without end, and each round advances the guest by 1.95 Å along [1 1 -1] on average.", "forms": {"A": {"energy, eV": 0.0, "form": "The guest is on a site of Al, 0.03 Å from its centre. Empty site: Al (5.8 Å from the guest)."}, "B": {"energy, eV": 0.02, "form": "The guest is on a site of Al, 0.01 Å from its centre. Empty site: Al (4.8 Å from the guest)."}, "C": {"energy, eV": 0.02, "form": "The guest is on a site of Al, 0.19 Å from its centre. Empty site: Al (3.6 Å from the guest)."}, "D": {"energy, eV": 0.55, "form": "The guest is on a site of Al, 0.12 Å from its centre. Empty or shared site: Sc (2.8 Å from the guest). An atom of Sc (2.9 Å from the guest) stands on a site of Al."}, "E": {"energy, eV": 1.14, "form": "The guest is on a site of Sc, 0.26 Å from its centre. Empty or shared site: Al (2.7 Å from the guest). An atom of Sc (2.9 Å from the guest) stands on a site of Al."}}, "hops": [{"from": "A", "to": "B", "in which": "an atom of Al moves 3.38 Å", "top, eV": 2.66}, {"from": "B", "to": "C", "in which": "an atom of Al moves 3.39 Å", "top, eV": 2.71}, {"from": "C", "to": "D", "in which": "an atom of Sc moves 2.23 Å", "top, eV": 0.71}, {"from": "D", "to": "E", "in which": "the guest moves 2.55 Å", "top, eV": 1.39}, {"from": "E", "to": "E", "in which": "an atom of Sc moves 3.47 Å", "top, eV": 1.86}, {"from": "E", "to": "D", "in which": "the guest moves 2.55 Å", "top, eV": 1.39}, {"from": "D", "to": "C", "in which": "an atom of Sc moves 2.23 Å", "top, eV": 0.71}, {"from": "C", "to": "B", "in which": "an atom of Al moves 3.39 Å", "top, eV": 2.71}, {"from": "B", "to": "A", "in which": "an atom of Al moves 3.38 Å", "top, eV": 2.66}]}, "notes_on_the_results": {"doubts": ["With the highest saddle the whole cell distorts (its far half by 0.11 Å), so that energy may depend much on the cell's size.", "A host atom's hop limits the path, and atoms can take wrong sites well under its top. Cycles with two host atoms on wrong sites weren't tried, so the barrier is an upper bound."]}, "run_times": ["r²SCAN relaxation of the perfect supercell, in our DFT code (108 atoms): 83 s on 16 vCPUs (AMD EPYC).", "r²SCAN single points at the full cutoff, on the fine mesh with a search for lower electronic states, and on the coarse mesh, in our DFT code, 8 runs (107 to 108 atoms): 33 to 52 s each on one H100.", "single points in PBEsol, RPBE, optB86b-vdW, in our DFT code, 4 runs (107 to 108 atoms): 12 to 167 s each on one H100.", "relaxations of a reference crystal or molecule in each functional, in our DFT code, 8 runs (1 to 2 atoms): 6 to 33 s each on 8 vCPUs (AMD EPYC, AMD EPYC 9755, Intel Xeon).", "a search for forms and paths with the learned potential PET-OMat-S 1.0, which only proposes structures (107 atoms): 282 s on 8 vCPUs (AMD EPYC).", "a stretch of the search for the lowest path, which is many r²SCAN relaxations and elastic bands, in our DFT code (107 atoms): 332 s on one H100.", "a search for single sites' forms with the learned potential PET-OMat-S 1.0, which only proposes structures, 2 runs (107 to 108 atoms): 31 to 127 s each on 4 vCPUs (Intel Xeon).", "r²SCAN relaxations of one site, in our DFT code, 2 runs (107 to 108 atoms): 117 to 332 s each on 8 vCPUs (AMD EPYC)."]}